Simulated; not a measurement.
{"formula": "Cs2AgCl3", "space_group": "Pnma", "property": "surface energy and band edges", "of": {"face": "(0 0 1)", "termination": "Cs, with Cl at 0.93 Å beneath it as cut"}, "method": {"name": "r²SCAN+rVV10 on a slab, with HSE06 for the band edges that are marked so", "program": "dft", "known_error": "In our tests on ten faces, ionisation energies were on average 0.4 eV off in HSE06 and 0.8 in r²SCAN, and up to 1.1 and 1.7 too low (MgO), and seven faces' affinities 0.3 and 0.4 eV off on average, and up to 0.9 and 1.2; the surface energy is untested."}, "notes": ["The band edges are the crystal's own, and leave out the face's states in the gap.", "The cut isn't flat, but goes round some atoms.", "The cut breaks 13.5 Cs–Cl (3.45 to 3.52 Å) bonds per nm², for the two new faces together.", "The slab is bare and stoichiometric. A learned potential (PET-OMat) chose its cut and starting positions, from which r²SCAN+rVV10 relaxed it, with its middle held. A reconstruction may have been missed.", "The remaining notes are on the crystal's structure and ground state.", "r²SCAN+rVV10 puts Cu's and Ag's filled d levels too high, so such a compound's gap is typically 1 to 2 eV too narrow, and can close."], "structure": {"cell": {"a": 13.087, "b": 4.513, "c": 13.685}, "sites": [["Cs", "4c", 0.0127, 0.25, 0.173], ["Cs", "4c", 0.1732, 0.25, 0.5188], ["Ag", "4c", 0.2544, 0.25, 0.8005], ["Cl", "4c", 0.137, 0.25, 0.951], ["Cl", "4c", 0.2765, 0.25, 0.2106], ["Cl", "4c", 0.4421, 0.25, 0.8595]], "relaxed_in": "r²SCAN+rVV10", "starting_structure": "a measured one from the Crystallography Open Database", "slab": {"atoms": 48, "thickness_A": 27.4, "surface_cell": {"a": 4.51, "b": 13.09, "gamma": 90.0}}}, "values": {"surface_energy_J_per_m2": 0.28, "ionisation_energy_eV": 4.62, "electron_affinity_eV": 1.07, "ionisation_energy_hse06_eV": 5.3, "electron_affinity_hse06_eV": 0.74, "gap_at_face_eV": 3.27, "filled_surface_states_above_valence_top_eV": 0.27, "tensile_surface_stress_averaged_over_directions_N_per_m": -0.1, "outer_atoms_move_out_from_slab_middle_A": {"Cs": -0.3}}, "ground_state": {"method": "r²SCAN+rVV10", "program": "dft", "energy_above_hull_meV_per_atom": 6, "magnetic_order": "none"}, "run_times": {"this_property": ["The learned potential PET-OMat, first guess at the structure, which DFT may not use (24 atoms): 8 s on 4 vCPUs (Intel Xeon).", "The learned potential PET-OMat, screening and relaxations of candidate slabs, 3 runs (at most 128 atoms): from 42 s (1 face) to 7.0 min (13 faces) on 16 vCPUs (AMD EPYC), summing to 8.8 min.", "r²SCAN+rVV10 relaxation in a fixed cell, 7 runs (cell with vacuum): from 22 s (24 atoms, 8 k-points, 5 steps) to 2.4 min (120 atoms, 2 k-points, 7 steps) on 16 vCPUs (AMD EPYC), summing to 7.0 min.", "r²SCAN+rVV10 single point, 9 runs: from 11 s (24 atoms, 28 k-points) to 1.9 min (120 atoms, 4 k-points, cell with vacuum) on 16 vCPUs (AMD EPYC), summing to 5.7 min.", "r²SCAN+rVV10 single point, 4 runs (24 atoms): from 17 s (3 k-points, cell with vacuum) to 28 s (20 k-points) on 4 vCPUs (AMD EPYC), summing to 93 s.", "r²SCAN+rVV10 single point with band energies, 3 runs (cell with vacuum): from 52 s (48 atoms, 10 k-points, bands at 18 k-points) to 6.4 min (120 atoms, 4 k-points, bands at 12 k-points) on 16 vCPUs (AMD EPYC), summing to 8.2 min.", "r²SCAN+rVV10 single point with band energies, 2 runs (24 atoms, bands at 1 k-point): 14 s (6 k-points) and 19 s (12 k-points) on 4 vCPUs (AMD EPYC).", "HSE06 single point (24 atoms, 6 k-points): 17 s on 32 vCPUs (AMD EPYC).", "HSE06 single point, 3 runs (cell with vacuum): from 28 s (24 atoms, 3 k-points) to 1.7 min (72 atoms, 1 k-point) on 16 vCPUs, summing to 2.7 min.", "Together these used 8.9 vCPU-hours.", "These runs were for 4 cuts of its faces together."]}}